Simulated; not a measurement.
{"material": "amorphous Ba₀.₇Zr₀.₃O₁.₃ on GaN", "family": "amorphous insulators on GaN and silicon carbide", "design": {"channel": "GaN", "host": "Ba", "guest": "Zr", "share": 0.3, "nitrogen": 0}, "what": "one cell of amorphous Ba₀.₇Zr₀.₃O₁.₃", "formula": "Ba28Zr12O52", "method": "Quenched from the melt with the learned potential PET-MAD, which also gave the vibrations, and relaxed with its cell in r²SCAN (our DFT code). The gap with vibrations is from one snapshot, so its difference from the gap at rest is noisy. A gap is at Γ. It passes over one filled level for every 20 anions, and up to as many empty ones that are spread over fewer than ten atoms. The optical permittivity is from r²SCAN in VASP.", "check_against_measurements": {"summary": "Barriers for holes were compared with 18 photoemission values from three groups, mostly of simple oxides on GaN. A change of insulator within one group's values was 0.63 eV off, against 1.03 eV for predicting no change, but among the metal oxides alone it was hardly better than predicting no change. Barriers for electrons failed the same check (1.6 eV off, no better than no change), and oxynitrides, the interface's own dipole and the other properties are unchecked.", "properties": {"barrier for holes": {"bar": "missed, with an error in a change of 0.63 eV, where 0.5 was allowed and predicting no change gives 1.03", "least_change_taken_as_resolved": "0.65 eV"}}, "failed": {"barrier for electrons": "an error in a change of 1.63 eV, against a bar of 0.50 and 1.60 for predicting no change"}}, "known_limit": "Against 12 measured cases on GaN and SiC, ten of this method's conduction edges were within about 0.8 eV, as often high as low. MgO's was about 3 eV too low, and that of an oxide of Al and Ti 1.5 eV too high. So a change in the barrier for electrons between insulators was no better than predicting none.", "caveats": ["By our own rule, a cell is partly crystallised if its cations' strongest Bragg peak is over half a perfect crystal's. Glassy ones have 0.15 to 0.4 of it, and some lie between.", "The hybrid's gaps of these glasses can miss those of real films by about 2 eV either way. Silica's is 9.9 eV against a measured 8.9 (Afanas'ev and Stesmans, 2000), and MgO's barriers on GaN are 2.3 eV for holes and 0.1 for electrons, against a measured 1.2 and 2.8 (Supardan and colleagues, 2019)."], "quench_ps": 14.4, "partly_crystallised": false, "density_g_cm3": 5.071, "optical_permittivity_zz": 3.494, "gap_ev": {"r2scan": 3.03, "hse06": 3.928, "dielectric_dependent_pbe0": 4.948, "dielectric_dependent_pbe0_with_vibrations": 4.693}, "cations": {"Ba": {"anions_around": 5.429, "median_bond_angstrom": 2.691}, "Zr": {"anions_around": 5.083, "median_bond_angstrom": 2.034}}, "largest_force_left_ev_angstrom": 0.054, "structure_from_learned_potential": {"lattice_angstrom": [[12.415, 0.0, 0.0], [0.0, 12.415, 0.0], [0.0, 0.0, 12.415]], "sites_fractional": [["Zr", 0.8715, 0.1655, 0.9668], ["Ba", 0.6378, 0.1849, 0.808], ["Zr", 0.0712, 0.1822, 0.7629], ["O", 0.3746, 0.115, 0.4275], ["Ba", 0.1706, 0.5566, 0.2892], ["Zr", 0.5395, 0.4057, 0.6208], ["O", 0.8989, 0.689, 0.189], ["O", 0.7802, 0.8626, 0.2839], ["Ba", 0.3539, 0.332, 0.3299], ["Zr", 0.9013, 0.9701, 0.7444], ["Ba", 0.5108, 0.9157, 0.7101], ["Ba", 0.427, 0.8469, 0.9938], ["O", 0.3418, 0.2178, 0.1224], ["O", 0.4839, 0.4345, 0.1188], ["Zr", 0.6641, 0.6938, 0.9138], ["Ba", 0.9503, 0.7554, 0.3718], ["O", 0.3546, 0.8347, 0.2007], ["Ba", 0.0702, 0.6831, 0.674], ["O", 0.9541, 0.0969, 0.6621], ["O", 0.4856, 0.2563, 0.9558], ["O", 0.0441, 0.3363, 0.7423], ["O", 0.8321, 0.8839, 0.6303], ["Ba", 0.0017, 0.2717, 0.2869], ["Zr", 0.4559, 0.1202, 0.0421], ["O", 0.1947, 0.1259, 0.6791], ["Ba", 0.103, 0.4187, 0.9325], ["Ba", 0.3661, 0.5933, 0.8006], ["O", 0.486, 0.4182, 0.7694], ["O", 0.6275, 0.8212, 0.0569], ["Zr", 0.7547, 0.7598, 0.1599], ["O", 0.851, 0.1236, 0.3412], ["Ba", 0.5996, 0.4341, 0.9335], ["Ba", 0.349, 0.2506, 0.7802], ["O", 0.3838, 0.5465, 0.346], ["Ba", 0.6249, 0.5098, 0.3769], ["O", 0.1697, 0.2921, 0.4059], ["O", 0.0131, 0.8638, 0.7899], ["Ba", 0.1508, 0.4146, 0.5757], ["O", 0.3345, 0.0329, 0.9839], ["O", 0.7775, 0.6454, 0.0135], ["O", 0.763, 0.0887, 0.061], ["O", 0.6082, 0.1001, 0.4294], ["Zr", 0.492, 0.1784, 0.5154], ["Ba", 0.6997, 0.7026, 0.6183], ["O", 0.4028, 0.3124, 0.5833], ["O", 0.9925, 0.0902, 0.8818], ["O", 0.1385, 0.0048, 0.2599], ["O", 0.2313, 0.4198, 0.1416], ["O", 0.8042, 0.2971, 0.9077], ["Ba", 0.8582, 0.4427, 0.7507], ["O", 0.3533, 0.8181, 0.8], ["Ba", 0.7897, 0.2443, 0.512], ["Ba", 0.9803, 0.7425, 0.9753], ["O", 0.9281, 0.3909, 0.5465], ["O", 0.1711, 0.2232, 0.8878], ["O", 0.3038, 0.4302, 0.9161], ["O", 0.9652, 0.2112, 0.088], ["O", 0.5295, 0.0786, 0.1764], ["O", 0.0156, 0.5812, 0.8352], ["Ba", 0.1769, 0.1017, 0.4699], ["Ba", 0.1632, 0.1242, 0.0639], ["O", 0.0399, 0.5883, 0.4753], ["O", 0.1475, 0.8718, 0.0434], ["Ba", 0.9162, 0.9994, 0.1956], ["Ba", 0.7347, 0.95, 0.4627], ["Ba", 0.8321, 0.5, 0.1541], ["Ba", 0.4735, 0.9596, 0.3271], ["O", 0.5183, 0.6381, 0.953], ["Ba", 0.3847, 0.6699, 0.5038], ["O", 0.9861, 0.4728, 0.2831], ["O", 0.8022, 0.6118, 0.4601], ["O", 0.7858, 0.0375, 0.8488], ["Ba", 0.681, 0.1956, 0.2523], ["O", 0.6648, 0.6352, 0.2161], ["O", 0.5717, 0.3185, 0.461], ["Zr", 0.1965, 0.8686, 0.1948], ["O", 0.2487, 0.5919, 0.634], ["O", 0.6993, 0.5921, 0.7962], ["O", 0.5593, 0.0247, 0.9413], ["Zr", 0.9093, 0.495, 0.4301], ["O", 0.7936, 0.3898, 0.3463], ["Ba", 0.2017, 0.943, 0.8383], ["O", 0.5098, 0.117, 0.6628], ["O", 0.5448, 0.5568, 0.5684], ["Ba", 0.4655, 0.6313, 0.171], ["O", 0.5561, 0.8346, 0.5283], ["O", 0.1273, 0.7533, 0.2743], ["Zr", 0.3547, 0.3678, 0.0556], ["O", 0.6809, 0.3397, 0.6679], ["O", 0.6734, 0.8389, 0.8408], ["Zr", 0.7045, 0.95, 0.9724], ["O", 0.8333, 0.8737, 0.0456]]}, "structure_after_r2scan": {"lattice_angstrom": [[12.344, 0.035, -0.083], [0.035, 12.703, -0.562], [-0.083, -0.562, 12.079]], "sites_fractional": [["Zr", 0.8782, 0.1528, 0.9651], ["Ba", 0.642, 0.1801, 0.8139], ["Zr", 0.0707, 0.1688, 0.7579], ["O", 0.3929, 0.0905, 0.4221], ["Ba", 0.162, 0.5641, 0.2837], ["Zr", 0.5262, 0.4116, 0.6108], ["O", 0.8953, 0.7014, 0.1846], ["O", 0.7753, 0.882, 0.2895], ["Ba", 0.3505, 0.3445, 0.3466], ["Zr", 0.9078, 0.9536, 0.7452], ["Ba", 0.4943, 0.9228, 0.7101], ["Ba", 0.4243, 0.8499, 0.9991], ["O", 0.3922, 0.2274, 0.1544], ["O", 0.505, 0.4462, 0.1235], ["Zr", 0.6578, 0.6976, 0.9032], ["Ba", 0.9453, 0.7645, 0.3813], ["O", 0.3635, 0.8354, 0.2115], ["Ba", 0.051, 0.6703, 0.6733], ["O", 0.9545, 0.0689, 0.6518], ["O", 0.4802, 0.2506, 0.9537], ["O", 0.0367, 0.3173, 0.7424], ["O", 0.8506, 0.8602, 0.6158], ["Ba", 0.9883, 0.2803, 0.2882], ["Zr", 0.4663, 0.1139, 0.0469], ["O", 0.1952, 0.1275, 0.6661], ["Ba", 0.1136, 0.404, 0.9504], ["Ba", 0.3253, 0.6055, 0.821], ["O", 0.4493, 0.452, 0.7494], ["O", 0.627, 0.8272, 0.0504], ["Zr", 0.7515, 0.7729, 0.1587], ["O", 0.8594, 0.1363, 0.3505], ["Ba", 0.578, 0.4493, 0.9023], ["Ba", 0.3444, 0.2553, 0.7723], ["O", 0.3707, 0.5525, 0.3376], ["Ba", 0.6137, 0.5035, 0.353], ["O", 0.1628, 0.2858, 0.4043], ["O", 0.0139, 0.8486, 0.7959], ["Ba", 0.1389, 0.4062, 0.5857], ["O", 0.332, 0.0359, 0.0111], ["O", 0.7714, 0.6471, 0.003], ["O", 0.7633, 0.0915, 0.0594], ["O", 0.6298, 0.1005, 0.4484], ["Zr", 0.4958, 0.1736, 0.5154], ["Ba", 0.6904, 0.7118, 0.6028], ["O", 0.3955, 0.3068, 0.5684], ["O", 0.996, 0.0723, 0.8702], ["O", 0.1407, 0.0077, 0.2431], ["O", 0.2364, 0.3845, 0.1437], ["O", 0.8218, 0.2852, 0.9136], ["Ba", 0.862, 0.4483, 0.7759], ["O", 0.346, 0.8215, 0.7977], ["Ba", 0.7801, 0.2798, 0.5171], ["Ba", 0.9819, 0.7336, 0.9815], ["O", 0.9188, 0.4329, 0.562], ["O", 0.1699, 0.2116, 0.8933], ["O", 0.3174, 0.4263, 0.9337], ["O", 0.9758, 0.1865, 0.0939], ["O", 0.5479, 0.0482, 0.1627], ["O", 0.0252, 0.5656, 0.8493], ["Ba", 0.1918, 0.0988, 0.4534], ["Ba", 0.1886, 0.1603, 0.1027], ["O", 0.0358, 0.6019, 0.461], ["O", 0.1745, 0.8284, 0.0375], ["Ba", 0.9242, 0.0034, 0.1915], ["Ba", 0.7966, 0.9984, 0.4777], ["Ba", 0.8149, 0.5155, 0.1463], ["Ba", 0.5177, 0.9302, 0.338], ["O", 0.5112, 0.6448, 0.9434], ["Ba", 0.3766, 0.6692, 0.5172], ["O", 0.9755, 0.4775, 0.2665], ["O", 0.7959, 0.6196, 0.4322], ["O", 0.7868, 0.0266, 0.845], ["Ba", 0.6754, 0.1852, 0.2587], ["O", 0.6573, 0.66, 0.2158], ["O", 0.5708, 0.3154, 0.4525], ["Zr", 0.2057, 0.8649, 0.1969], ["O", 0.2318, 0.585, 0.6376], ["O", 0.695, 0.5936, 0.7787], ["O", 0.5574, 0.0234, 0.9238], ["Zr", 0.9038, 0.5074, 0.4228], ["O", 0.7928, 0.39, 0.3495], ["Ba", 0.1922, 0.9421, 0.8616], ["O", 0.4989, 0.1248, 0.6675], ["O", 0.5447, 0.5478, 0.5453], ["Ba", 0.4592, 0.6411, 0.1699], ["O", 0.5285, 0.8186, 0.5266], ["O", 0.1321, 0.7662, 0.2839], ["Zr", 0.3813, 0.3612, 0.0651], ["O", 0.653, 0.3454, 0.6877], ["O", 0.6699, 0.8347, 0.8299], ["Zr", 0.7009, 0.95, 0.9703], ["O", 0.832, 0.8762, 0.042]]}, "run_times": ["r²SCAN and HSE06 on the channel's crystal in our DFT code (4 atoms): 11 s on 16 vCPUs (Intel Xeon).", "melt, quench and vibrations of the glass with PET-MAD, 6 runs (92 atoms): 1,248 to 2,220 s each on 4 vCPUs (AMD EPYC, Intel Xeon).", "r²SCAN relaxation of the glass in our DFT code, 6 runs (92 atoms): 288 to 543 s each on 16 vCPUs (AMD EPYC, Intel Xeon).", "levels of the glass in our DFT code, once with HSE06 and twice with dielectric-dependent PBE0, 6 runs (92 atoms): 293 to 688 s each on 16 vCPUs (AMD EPYC, Intel Xeon).", "melt and quench of the insulator on the channel with PET-MAD, 10 runs (276 atoms): 887 to 1,829 s each on 16 vCPUs (AMD EPYC, Intel Xeon).", "r²SCAN relaxation of the stack in our DFT code, 10 runs (366 atoms): 358 to 1,946 s each on 16 vCPUs (AMD EPYC, Intel Xeon)."]}